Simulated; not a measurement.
{"formula": "RbSrRu2O8", "space_group": "C2/m", "property": "relaxed structure and formation energy", "method": {"name": "r²SCAN", "program": "dft", "known_error": "On oxides and halides in our tests, it missed measured formation enthalpies by 0.07 eV per atom and volumes by 1% on average. Its competing phases and elements may have used any of our builds. Put on one zero, their energies agreed within 0.13 meV per atom in nine of ten, but about one magnetic run in fifty ended in another state."}, "notes": ["The hull is built from a list of measured and predicted phases of these elements, in the same method. Most of those were relaxed by a learned potential and then loosely by DFT, which in a few left the potential's cell as it was.", "In our tests the cohesive energies of 22 transition metals missed by 0.4 eV per atom on average, and a compound carries its elements' errors in proportion.", "The states at the Fermi level are averaged over about 0.1 eV.", "A label such as O1 counts that element's sites, in the structure's order.", "The formation energy is relative to bcc Rb, fcc Sr (ferromagnetic in r²SCAN, unlike the real metal; the moments lower that metal by about 8 meV per Sr atom), hcp Ru and O₂ molecules.", "Our list of phases has no other structure of this formula, so none was compared.", "Without a U, r²SCAN can turn an insulating oxide or halide with moments into a metal.", "The calculation leaves out spin–orbit coupling, which is strong on Ru, and can change or remove the moments, and with them the order and any gap.", "r²SCAN can give a metal moments that are too large, or that the real one lacks, and can choose the wrong order."], "caution": "Some of these results are doubtful; see the notes after them.", "values": {"formation_energy_eV_per_atom": -1.453, "energy_above_hull_meV_per_atom": 69, "cohesive_energy_eV_per_atom": 4.61, "band_gap_eV": 0.0, "states_at_fermi_level_per_eV_per_atom": 0.44, "unenhanced_sommerfeld_coefficient_mJ_per_K2_per_mol_of_atoms": 1.03, "density_g_per_cm3": 3.72, "volume_Å3_per_atom": 18.71, "magnetic_order": "ferromagnetic", "kind_of_order_is_decided_in_this_method": false, "net_moment_μB_per_formula_unit": 3.0, "dimensions_of_bonding": 3, "is_polar": false, "nearest_neighbours_Å": {"Ru–O": 1.72, "Sr–O": 2.5, "Rb–O": 2.92}, "neighbours": {"Rb": "10 O (4 at 2.92, 2 at 2.94 and 4 at 3.47 Å)", "Sr": "6 O (2 at 2.50 and 4 at 2.52 Å) [SrO₆ octahedron, angles 77 to 103°]", "Ru": "4 O (1 at 1.72 and 3 at 1.75 Å) [RuO₄ tetrahedron, angles 105 to 118°]", "O1": "1 Ru at 1.75 Å and 1 Sr at 2.50 Å", "O2": "1 Ru at 1.72 Å and 3 Rb (1 at 2.94 and 2 at 3.47 Å)", "O3": "1 Ru at 1.75 Å, 1 Sr at 2.52 Å and 1 Rb at 2.92 Å"}, "shortest_distances_of_other_pairs_Å": {"Sr–Ru": 3.75, "Rb–Ru": 3.89}, "lowest_mixture_of_other_formulas": [{"formula": "Rb3Ru2O8", "space_group": "R-3m", "share_of_atoms": 0.361, "formation_energy_eV_per_atom": -1.386, "structure_is_from": "Alexandria"}, {"formula": "SrRuO4", "space_group": "I4_1/a", "share_of_atoms": 0.333, "formation_energy_eV_per_atom": -1.81, "structure_is_from": "our own calculations"}, {"formula": "SrRu2O6", "space_group": "P-31m", "share_of_atoms": 0.25, "formation_energy_eV_per_atom": -1.666, "structure_is_from": "the Materials Project"}, {"formula": "O2", "space_group": "C2/m", "share_of_atoms": 0.056, "formation_energy_eV_per_atom": -0.028, "structure_is_from": "the Materials Project"}], "energy_above_that_mixture_meV_per_atom": 69}, "structure": {"cell": {"a": 8.408, "b": 6.072, "c": 8.827, "beta": 94.67}, "sites": [["Rb", "2a", 0, 0, 0], ["Sr", "2c", 0, 0, 0.5], ["Ru", "4i", 0.417, 0, 0.7301], ["O", "4i", 0.2963, 0, 0.5586], ["O", "4i", 0.324, 0, 0.897], ["O", "8j", -0.0303, 0.258, 0.2755]], "relaxed_in": "r²SCAN", "before_relaxation": {"source": "a calculated one from the Alexandria database", "space_group": "C2/m", "cell": {"a": 9.568, "b": 6.233, "c": 8.818, "beta": 92.61}, "sites": [["Rb", "2a", 0, 0, 0], ["Sr", "2c", 0, 0, 0.5], ["Ru", "4i", 0.3763, 0, 0.7325], ["O", "4i", 0.2518, 0, 0.5776], ["O", "4i", 0.2987, 0, 0.9085], ["O", "8j", 0.0203, 0.2638, 0.2846]]}}, "notes_on_the_results": {"notes": ["DFT reaches this structure both by itself and after a learned potential has taken the relaxation's first steps. No distortion of lower symmetry was looked for, except any that an order of spins or orbitals brings, so the crystal may be unstable against one.", "The crystal's relaxation moved far from the starting structure.", "Through its 6 O, Sr shares corners with 6 Ru. Through its 4 O, Ru shares corners with 3 Sr. That count leaves out Rb.", "The magnetic order is undecided, since the lowest states are too close to rank with confidence.", "Its Fermi level lies about 0.2 eV below a gap of about 0.5 eV, with 1 hole between them for every 12 atoms."]}, "run_times": {"relaxation_and_ground_state": ["The learned potential PET-MAD, first guess at the structure, which DFT may not use (12 atoms): 11 s on 4 vCPUs (Intel Xeon).", "r²SCAN single point, 10 runs (12 atoms): from 9 s (96 k-points, spin-polarised, light settings) to 44 s (75 k-points, spin-polarised, light settings) on 4 vCPUs, summing to 3.1 min.", "r²SCAN single point, 22 runs (spin-polarised): from 6 s (12 atoms, 90 k-points, light settings) to 90 s (48 atoms, 128 k-points) on 16 vCPUs, summing to 8.4 min.", "r²SCAN relaxation, 5 runs (spin-polarised): from 8 s (12 atoms, 72 k-points, 2 steps) to 41 s (24 atoms, 80 k-points, 10 steps) on 16 vCPUs (Intel Xeon), summing to 1.9 min.", "r²SCAN single point with band energies, 3 runs (12 atoms, 512 k-points, spin-polarised): from 19 s (bands at 15 k-points) to 29 s (bands at 298 k-points) on 16 vCPUs (Intel Xeon), summing to 71 s.", "Together these used 3.3 vCPU-hours."]}}